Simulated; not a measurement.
{"series": "Permittivity and gap: rutile TiO₂ with 1 N for O in 8 formula units, made neutral, in the lowest arrangement found, stress-free", "what_changes": "what makes it neutral", "about": "These values are gathered from the members' own records, and the series may have further members that aren't given here. A pair of members is compared in the methods that have both. The methods disagree on it if two put it in opposite orders, each by more than any stated margin, and it's otherwise too close to tell if one is within that margin. Signs are counted likewise. A percentage is null where the mean size is within the margin. Agreement between methods doesn't show that they're right.", "quantities": [{"quantity": "1000 over the mean static permittivity", "methods_and_checks": ["DFT in VASP at 0 K, in small ordered cells, from structures that the learned potential PET-MAD proposed. Each functional has its own relaxations. A ferroelectric cell's permittivity is that of one frozen domain. So a dopant or strain that makes it more polar can lower it here, and yet raise it at room temperature, by bringing the Curie point nearer. No such permittivity has a check against measurements. Of the checks against measurements that bear on such cells, r²SCAN+rVV10 passed 1 and missed 3, as the members' records say. It missed the check of changes with doping and alloying. A doped cell is one arrangement in one shape of cell, either of which can decide the sign of a change. Undoped rutile TiO₂ is much too soft here. Its permittivity in r²SCAN+rVV10 is about 270 along a and 440 along c, against a measured 90 and 167 at room temperature, and 115 and 251 at 4 K (Samara and Peercy). So it probably turns polar too readily with strain or dopants. In PBEsol even the stress-free crystal distorts, by its vibration at (½, ½, ¼), which the real one doesn't."], "members": [{"member": "1 F for O", "note": "By formal charges, its ions' shifts give a polarisation in µC/cm² of 5.8 in r²SCAN+rVV10, 6.6 in PBEsol and 5.4 in the LDA. Its own record lists a doubt.", "r²SCAN+rVV10": 8.3, "PBEsol": 6.5, "LDA": 9.2}, {"member": "1 interstitial H", "note": "By formal charges, its ions' shifts give a polarisation in µC/cm² of 14.3 in r²SCAN+rVV10, 17.3 in PBEsol and 11 in the LDA. In PBEsol a direction is too flat to resolve, so the value may be as low as 0. Its own record lists a doubt.", "r²SCAN+rVV10": 4.8, "PBEsol": 3.6, "LDA": 5.2}], "agreement": {"margin": 0.3, "all methods": {"on_each_member's_sign": {"agree": 2, "disagree": 0}, "on_each_pair's_order": {"agree": 1, "disagree": 0}}, "PBEsol against r²SCAN+rVV10": {"on_each_member's_sign": {"agree": 2, "disagree": 0}, "on_each_pair's_order": {"agree": 1, "disagree": 0}, "mean_difference": -1.5, "mean_absolute_difference_as_percent_of_the_mean_size": 22.9, "mean_absolute_difference_in_changes_between_members_as_percent_of_their_mean_size": 17.1}, "LDA against r²SCAN+rVV10": {"on_each_member's_sign": {"agree": 2, "disagree": 0}, "on_each_pair's_order": {"agree": 1, "disagree": 0}, "mean_difference": 0.65, "mean_absolute_difference_as_percent_of_the_mean_size": 9.9, "mean_absolute_difference_in_changes_between_members_as_percent_of_their_mean_size": 14.3}}}, {"quantity": "the permittivity between fields of ±1 MV/cm along the most polarisable axis", "methods_and_checks": ["DFT in VASP at 0 K, in small ordered cells, from structures that the learned potential PET-MAD proposed. Each functional has its own relaxations. Of the checks against measurements that bear on such cells, r²SCAN+rVV10 passed none and missed 1, as the members' records say. A doped cell is one arrangement in one shape of cell, either of which can decide the sign of a change."], "members": [{"member": "1 F for O", "note": "Its own record lists a doubt.", "r²SCAN+rVV10": 145.0, "PBEsol": 180.0, "LDA": 133.0}, {"member": "1 interstitial H", "note": "Its own record lists a doubt.", "r²SCAN+rVV10": 252.0, "PBEsol": 331.0, "LDA": 226.0}], "agreement": {"margin": 6.8, "all methods": {"on_each_member's_sign": {"agree": 2, "disagree": 0}, "on_each_pair's_order": {"agree": 1, "disagree": 0}}, "PBEsol against r²SCAN+rVV10": {"on_each_member's_sign": {"agree": 2, "disagree": 0}, "on_each_pair's_order": {"agree": 1, "disagree": 0}, "mean_difference": 57.0, "mean_absolute_difference_as_percent_of_the_mean_size": 28.7, "mean_absolute_difference_in_changes_between_members_as_percent_of_their_mean_size": 41.1}, "LDA against r²SCAN+rVV10": {"on_each_member's_sign": {"agree": 2, "disagree": 0}, "on_each_pair's_order": {"agree": 1, "disagree": 0}, "mean_difference": -19.0, "mean_absolute_difference_as_percent_of_the_mean_size": 9.6, "mean_absolute_difference_in_changes_between_members_as_percent_of_their_mean_size": 13.1}}}, {"quantity": "the gap, in eV", "methods_and_checks": ["DFT in VASP at 0 K, in small ordered cells, from structures that the learned potential PET-MAD proposed. Each functional has its own relaxations, but for the hybrids and any G₀W₀, which are on the r²SCAN+rVV10 structures. Of the checks against measurements that bear on such cells, HSE06 passed 1 and missed none, as the members' records say. A doped cell is one arrangement in one shape of cell, either of which can decide the sign of a change."], "members": [{"member": "1 F for O", "note": "Its own record lists a doubt.", "r²SCAN+rVV10": 2.12, "PBEsol": 1.8, "LDA": 1.76, "HSE06": 3.2, "dielectric-dependent hybrid": 2.93}, {"member": "1 interstitial H", "note": "Its own record lists a doubt.", "r²SCAN+rVV10": 2.46, "PBEsol": 2.1, "LDA": 2.0, "HSE06": 3.54, "dielectric-dependent hybrid": 3.17}], "agreement": {"margin": 0.02, "all methods": {"on_each_member's_sign": {"agree": 2, "disagree": 0}, "on_each_pair's_order": {"agree": 1, "disagree": 0}}, "PBEsol against r²SCAN+rVV10": {"on_each_member's_sign": {"agree": 2, "disagree": 0}, "on_each_pair's_order": {"agree": 1, "disagree": 0}, "mean_difference": -0.34, "mean_absolute_difference_as_percent_of_the_mean_size": 14.8, "mean_absolute_difference_in_changes_between_members_as_percent_of_their_mean_size": 11.8}, "LDA against r²SCAN+rVV10": {"on_each_member's_sign": {"agree": 2, "disagree": 0}, "on_each_pair's_order": {"agree": 1, "disagree": 0}, "mean_difference": -0.41, "mean_absolute_difference_as_percent_of_the_mean_size": 17.9, "mean_absolute_difference_in_changes_between_members_as_percent_of_their_mean_size": 29.4}, "HSE06 against r²SCAN+rVV10": {"on_each_member's_sign": {"agree": 2, "disagree": 0}, "on_each_pair's_order": {"agree": 1, "disagree": 0}, "mean_difference": 1.08, "mean_absolute_difference_as_percent_of_the_mean_size": 47.2, "mean_absolute_difference_in_changes_between_members_as_percent_of_their_mean_size": 0.0}, "dielectric-dependent hybrid against r²SCAN+rVV10": {"on_each_member's_sign": {"agree": 2, "disagree": 0}, "on_each_pair's_order": {"agree": 1, "disagree": 0}, "mean_difference": 0.76, "mean_absolute_difference_as_percent_of_the_mean_size": 33.2, "mean_absolute_difference_in_changes_between_members_as_percent_of_their_mean_size": 29.4}}}]}